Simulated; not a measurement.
{"formula": "Ge2SbSe3", "space_group": "P2_1/m", "property": "phonon spectrum", "method": {"name": "harmonic phonons by finite displacements in r²SCAN+rVV10", "program": "The DFT code for the forces and phonopy 4.13 for the interpolation, with our own scripts for the force constants and sums", "known_error": "In our tests on crystals that r²SCAN makes metals without moments, the entropy at 298 K was typically 2% from the measured one and at worst 13% too low (13 crystals), the highest optical frequency at Γ, without any longitudinal shift, typically 4% and at worst 14% (14), and the zone's boundary wasn't tested."}, "notes": ["The force constants are from frozen waves at 8 distinct wavevectors, on a superlattice that is at least 7 Å across. The softest waves were calculated again with more k-points.", "The electrons are smeared by 0.15 eV, which weakens any anomaly that comes from the Fermi surface.", "The sums over the modes are given whether or not the crystal survives to each temperature, and leave out anharmonicity, thermal expansion and the electrons' part.", "The k-points can move a metal's low modes far: in our tests a denser mesh raised one by half in one metal, and made a large imaginary one real in another.", "An instability that the Fermi surface causes between the calculated wavevectors could be missed, as could a weak one to a uniform strain.", "The Debye temperature is that of a Debye spectrum with the same mean frequency, and can lie far from the usual one, which rests on the sound waves.", "The dispersion's lines are in the reciprocal axes of the conventional cell, and run from Γ up to the wave that doubles the primitive cell. A point with * is interpolated, which is least sure for the lowest branches, and can make a real mode imaginary. On a superlattice under 10 Å across, a low mode with * can be off by half or more, as one was in our test of HfVGe.", "Wavevectors q are in the reciprocal axes of the conventional cell.", "The values leave out spin–orbit coupling."], "caution": "Some of these results are doubtful; see the notes after them.", "structure": {"cell": {"a": 7.887, "b": 3.71, "c": 10.625, "beta": 90.06}, "sites": [["Ge", "2e", 0.0001, 0.25, 0.1406], ["Ge", "2e", 0.6417, 0.25, 0.4587], ["Sb", "2e", 0.7456, 0.25, 0.7156], ["Se", "2e", 0.1672, 0.25, 0.5924], ["Se", "2e", 0.1873, 0.25, 0.9474], ["Se", "2e", 0.4771, 0.25, 0.2287]], "relaxed_in": "r²SCAN+rVV10", "starting_structure": "a calculated one from the Alexandria database"}, "values": {"has_imaginary_modes": false, "highest_frequency_cm-1": 260, "optical_frequencies_at_gamma_cm-1": [35, 41, 44, 50, 51, 54, 60, 70, 73, 76, 77, 87, 88, 89, 94, 100, 130, 134, 149, 153, 160, 171, 176, 183, 189, 201, 203, 224, 225, 231, 233, 249, 260], "frequencies_at_zone_boundary_cm-1": {"q = (1/2, 0, 1/2)": [19, 21, 28, 33, 47, 48, 49, 49, 53, 57, 67, 70, 73, 83, 85, 87, 87, 95, 103, 127, 140, 149, 152, 159, 171, 176, 183, 186, 198, 206, 223, 226, 231, 235, 255, 255], "q = (0, 0, 1/2)": [22, 22, 27, 28, 33, 34, 46, 53, 54, 66, 66, 71, 73, 77, 88, 88, 93, 95, 99, 131, 136, 150, 153, 160, 172, 176, 181, 189, 201, 203, 223, 228, 231, 232, 250, 260], "q = (1/2, 0, 0)": [30, 31, 33, 34, 36, 43, 43, 49, 53, 63, 68, 69, 70, 80, 82, 87, 91, 96, 103, 130, 138, 147, 153, 159, 173, 176, 183, 189, 198, 206, 224, 225, 232, 234, 255, 256], "q = (0, 1/2, 1/2)": [40, 40, 62, 62, 63, 63, 77, 77, 87, 87, 96, 96, 99, 99, 102, 102, 112, 112, 127, 127, 139, 139, 166, 166, 183, 183, 194, 194, 202, 202, 209, 209, 211, 211, 227, 227], "q = (0, 1/2, 0)": [40, 40, 61, 61, 66, 66, 77, 77, 85, 85, 96, 96, 98, 98, 103, 103, 110, 110, 126, 126, 142, 142, 168, 168, 183, 183, 193, 193, 202, 202, 207, 207, 213, 213, 227, 227], "q = (1/2, 1/2, 0)": [47, 47, 61, 61, 64, 64, 73, 73, 87, 87, 96, 96, 98, 98, 102, 102, 114, 114, 126, 126, 140, 140, 166, 166, 185, 185, 192, 192, 203, 203, 208, 208, 212, 212, 228, 228], "q = (1/2, 1/2, 1/2)": [48, 48, 58, 58, 62, 62, 74, 74, 87, 87, 96, 96, 98, 98, 103, 103, 111, 111, 126, 126, 140, 140, 168, 168, 184, 184, 192, 192, 203, 203, 207, 207, 212, 212, 228, 228]}, "dispersion_cm-1": {"(ζ, 0, 0)": {"ζ = 0": [0, 0, 0, 35, 41, 44, 50, 51, 54, 60, 70, 73, 76, 77, 87, 88, 89, 94, 100, 130, 134, 149, 153, 160, 171, 176, 183, 189, 201, 203, 224, 225, 231, 233, 249, 260], "ζ = 1/4*": [20, 20, 24, 33, 39, 40, 51, 51, 56, 57, 70, 70, 72, 78, 86, 88, 91, 94, 102, 130, 135, 148, 153, 160, 172, 176, 183, 189, 199, 205, 224, 225, 231, 234, 251, 259], "ζ = 1/2": [30, 31, 33, 34, 36, 43, 43, 49, 53, 63, 68, 69, 70, 80, 82, 87, 91, 96, 103, 130, 138, 147, 153, 159, 173, 176, 183, 189, 198, 206, 224, 225, 232, 234, 255, 256]}, "(0, ζ, 0)": {"ζ = 0": [0, 0, 0, 35, 41, 44, 50, 51, 54, 60, 70, 73, 76, 77, 87, 88, 89, 94, 100, 130, 134, 149, 153, 160, 171, 176, 183, 189, 201, 203, 224, 225, 231, 233, 249, 260], "ζ = 1/4*": [22, 35, 36, 43, 48, 55, 61, 63, 69, 78, 80, 84, 92, 92, 95, 100, 103, 107, 120, 123, 135, 145, 163, 174, 181, 184, 187, 194, 207, 208, 211, 216, 217, 218, 232, 237], "ζ = 1/2": [40, 40, 61, 61, 66, 66, 77, 77, 85, 85, 96, 96, 98, 98, 103, 103, 110, 110, 126, 126, 142, 142, 168, 168, 183, 183, 193, 193, 202, 202, 207, 207, 213, 213, 227, 227]}, "(0, 0, ζ)": {"ζ = 0": [0, 0, 0, 35, 41, 44, 50, 51, 54, 60, 70, 73, 76, 77, 87, 88, 89, 94, 100, 130, 134, 149, 153, 160, 171, 176, 183, 189, 201, 203, 224, 225, 231, 233, 249, 260], "ζ = 1/4*": [12, 14, 18, 33, 36, 39, 51, 54, 55, 58, 70, 71, 74, 78, 88, 88, 91, 94, 99, 131, 135, 149, 153, 160, 172, 176, 182, 189, 201, 203, 223, 227, 231, 233, 249, 260], "ζ = 1/2": [22, 22, 27, 28, 33, 34, 46, 53, 54, 66, 66, 71, 73, 77, 88, 88, 93, 95, 99, 131, 136, 150, 153, 160, 172, 176, 181, 189, 201, 203, 223, 228, 231, 232, 250, 260]}}, "density_of_states": {"bin_width_cm-1": 20, "percent_of_modes": [1, 6, 11, 12, 14, 7, 7, 4, 6, 10, 12, 7, 2]}, "mean_frequency_cm-1": 128, "mean_frequency_by_element_cm-1": {"Ge": 137, "Sb": 106, "Se": 130}, "debye_temperature_of_the_mean_frequency_K": 246, "widest_gap_cm-1": 0, "zero_point_energy_meV_per_atom": 23.8, "vibrational_free_energy_meV_per_atom": {"50 K": 22, "100 K": 16, "200 K": -10, "298 K": -48, "600 K": -208, "1000 K": -479}, "vibrational_entropy_J_per_K_mol_atoms": {"50 K": 7.3, "100 K": 17.6, "200 K": 32.1, "298 K": 41.5, "600 K": 58.6, "1000 K": 71.3}, "isochoric_heat_capacity_J_per_K_mol_atoms": {"50 K": 10.9, "100 K": 18.5, "200 K": 22.9, "298 K": 24.0, "600 K": 24.7, "1000 K": 24.9}, "isochoric_specific_heat_at_298_K_J_per_g_K": 0.285, "mean_on_site_force_constant_N_per_m": {"Ge": 99, "Sb": 106, "Se": 99}, "rms_displacement_along_one_axis_at_298_K_Å": {"Ge": 0.143, "Sb": 0.141, "Se": 0.139}, "rms_displacement_along_one_axis_at_0_K_Å": {"Ge": 0.05, "Sb": 0.044, "Se": 0.049}, "rms_displacement_by_axis_at_298_K_Å": {"Ge": {"a": 0.156, "b": 0.116, "c": 0.152}, "Sb": {"a": 0.157, "b": 0.101, "c": 0.158}, "Se": {"a": 0.146, "b": 0.107, "c": 0.159}}}, "ground_state": {"method": "r²SCAN+rVV10", "program": "dft", "energy_above_hull_meV_per_atom": 93, "magnetic_order": "none"}, "notes_on_the_results": {"notes": ["The zone's boundary is listed only where a wave doubles the cell. The softest mode there has 46% of its kinetic energy on Se, 34% on Ge and 20% on Sb.", "The spectrum has no gap wider than 6 cm⁻¹.", "The displacements are rough, since they rest on long waves that slide layers, chains or molecules past one another."]}, "run_times": {"this_property": ["r²SCAN+rVV10 single point, 122 runs: from 11 s (12 atoms, 192 k-points) to 3.0 min (24 atoms, 240 k-points) on 16 vCPUs (AMD EPYC), summing to 2.2 h.", "phonopy, phonon spectrum and thermal properties from given force constants (12 atoms): 2 s on 4 vCPUs (AMD EPYC).", "phonopy, phonon density of states from given force constants (12 atoms): 2 s on 4 vCPUs (AMD EPYC).", "phonopy, phonon dispersion from given force constants (12 atoms): 2 s on 4 vCPUs (AMD EPYC).", "Together these used 36 vCPU-hours."]}}